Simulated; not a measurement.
{"formula": "Li2Mo2O5(SeO3)2", "space_group": "Pmn2_1", "property": "relaxed structure and ground state", "method": {"name": "optB86b-vdW", "program": "VASP 6.6.1", "in_general": "The crystal is relaxed with density functional theory in VASP, a plane-wave PAW code, using optB86b-vdW, a nonlocal van der Waals functional, with spin. DFT starts from a learned potential's guess (PET-MAD or PET-OMat) where that lies near the starting structure, and from the starting structure too where the guess goes far. A few collinear magnetic orders are tried wherever a moment survives, and the relaxation keeps the starting symmetry unless such an order lowers it. All this is at 0 K, for perfectly ordered crystals, without zero-point energy, spin–orbit coupling or a Hubbard U. VASP gives the energies, forces and stresses, and our own optimiser moves the atoms and the cell, with the stress corrected for the finite cutoff."}, "structure": {"cell": {"a": 8.291, "b": 16.682, "c": 19.241}, "sites": [["Li", "2a", 0, 0.0028, 0], ["Li", "2a", 0, 0.0147, 0.4847], ["Li", "2a", 0, 0.4932, 0.2516], ["Li", "2a", 0, 0.4983, 0.7311], ["Li", "4b", 0.226, 0.3412, 0.4935], ["Li", "4b", 0.2273, 0.1665, 0.2427], ["Li", "4b", 0.2365, 0.6749, 0.4855], ["Li", "4b", 0.237, 0.8376, 0.2427], ["Mo", "4b", 0.2022, 0.8624, 0.5703], ["Mo", "4b", 0.2036, 0.8426, 0.0615], ["Mo", "4b", 0.204, 0.0024, 0.8455], ["Mo", "4b", 0.2045, 0.6481, 0.8149], ["Mo", "4b", 0.2066, 0.4888, 0.0939], ["Mo", "4b", 0.2076, 0.3505, 0.8119], ["Se", "2a", 0, 0.0124, 0.2203], ["Se", "2a", 0, 0.1726, 0.8806], ["Se", "2a", 0, 0.2361, 0.3908], ["Se", "2a", 0, 0.2628, 0.6411], ["Se", "2a", 0, 0.27, 0.1112], ["Se", "2a", 0, 0.467, 0.9252], ["Se", "2a", 0, 0.5215, 0.466], ["Se", "2a", 0, 0.6577, 0.1253], ["Se", "2a", 0, 0.7038, 0.6732], ["Se", "2a", 0, 0.7837, 0.3661], ["Se", "2a", 0, 0.7993, 0.9188], ["Se", "2a", 0, 0.9831, 0.6776], ["O", "2a", 0, 0.0063, 0.7658], ["O", "2a", 0, 0.0088, 0.8972], ["O", "2a", 0, 0.1058, 0.2504], ["O", "2a", 0, 0.1786, 0.6859], ["O", "2a", 0, 0.2699, 0.8482], ["O", "2a", 0, 0.2757, 0.0257], ["O", "2a", 0, 0.3139, 0.4449], ["O", "2a", 0, 0.402, 0.7903], ["O", "2a", 0, 0.481, 0.0145], ["O", "2a", 0, 0.492, 0.1432], ["O", "2a", 0, 0.599, 0.7845], ["O", "2a", 0, 0.6169, 0.4902], ["O", "2a", 0, 0.7252, 0.8561], ["O", "2a", 0, 0.7546, 0.094], ["O", "2a", 0, 0.7864, 0.6186], ["O", "2a", 0, 0.8039, 0.2819], ["O", "2a", 0, 0.8901, 0.0299], ["O", "2a", 0, 0.9179, 0.5511], ["O", "4b", 0.1558, 0.198, 0.132], ["O", "4b", 0.1562, 0.2497, 0.5767], ["O", "4b", 0.1572, 0.2568, 0.3297], ["O", "4b", 0.1583, 0.7279, 0.7282], ["O", "4b", 0.1578, 0.4751, 0.5157], ["O", "4b", 0.1575, 0.6152, 0.0784], ["O", "4b", 0.1595, 0.964, 0.2674], ["O", "4b", 0.1623, 0.4016, 0.9166], ["O", "4b", 0.1606, 0.7119, 0.3769], ["O", "4b", 0.1629, 0.1333, 0.835], ["O", "4b", 0.1645, 0.9177, 0.6736], ["O", "4b", 0.1651, 0.7687, 0.9689], ["O", "4b", 0.1673, 0.9822, 0.414], ["O", "4b", 0.1665, 0.0924, 0.521], ["O", "4b", 0.1682, 0.4107, 0.2665], ["O", "4b", 0.1692, 0.0633, 0.0426], ["O", "4b", 0.1673, 0.5711, 0.2917], ["O", "4b", 0.1713, 0.4918, 0.6641], ["O", "4b", 0.2009, 0.8753, 0.1468], ["O", "4b", 0.2035, 0.7932, 0.5034], ["O", "4b", 0.2154, 0.9005, 0.8302], ["O", "4b", 0.2209, 0.6097, 0.8982], ["O", "4b", 0.2353, 0.2872, 0.7411], ["O", "4b", 0.2375, 0.3869, 0.0798]], "relaxed_in": "optB86b-vdW", "starting_structure": "a measured one from the Crystallography Open Database", "before_relaxation": {"space_group": "Pmn2_1", "cell": {"a": 8.269, "b": 16.655, "c": 19.232}, "sites": [["Li", "2a", 0, 0.0016, 0], ["Li", "2a", 0, 0.0117, 0.4862], ["Li", "2a", 0, 0.4912, 0.2506], ["Li", "2a", 0, 0.4953, 0.7346], ["Li", "4b", 0.216, 0.3392, 0.4954], ["Li", "4b", 0.223, 0.1666, 0.2443], ["Li", "4b", 0.234, 0.6741, 0.4864], ["Li", "4b", 0.235, 0.838, 0.2448], ["Mo", "4b", 0.2011, 0.8625, 0.5733], ["Mo", "4b", 0.2022, 0.8428, 0.0637], ["Mo", "4b", 0.2037, 0.0024, 0.8477], ["Mo", "4b", 0.2042, 0.6478, 0.8172], ["Mo", "4b", 0.2061, 0.4896, 0.0961], ["Mo", "4b", 0.2066, 0.3508, 0.8149], ["Se", "2a", 0, 0.0107, 0.2245], ["Se", "2a", 0, 0.1726, 0.8814], ["Se", "2a", 0, 0.2366, 0.3904], ["Se", "2a", 0, 0.2642, 0.6385], ["Se", "2a", 0, 0.2661, 0.1167], ["Se", "2a", 0, 0.4655, 0.9284], ["Se", "2a", 0, 0.5183, 0.4701], ["Se", "2a", 0, 0.6584, 0.1257], ["Se", "2a", 0, 0.7058, 0.6767], ["Se", "2a", 0, 0.7807, 0.3693], ["Se", "2a", 0, 0.7983, 0.9206], ["Se", "2a", 0, 0.9834, 0.6806], ["O", "2a", 0, 0.0039, 0.7673], ["O", "2a", 0, 0.0078, 0.8986], ["O", "2a", 0, 0.1024, 0.2551], ["O", "2a", 0, 0.1826, 0.6853], ["O", "2a", 0, 0.2693, 0.8493], ["O", "2a", 0, 0.274, 0.0322], ["O", "2a", 0, 0.3126, 0.4442], ["O", "2a", 0, 0.4021, 0.7925], ["O", "2a", 0, 0.4801, 0.0161], ["O", "2a", 0, 0.4916, 0.1455], ["O", "2a", 0, 0.5989, 0.7867], ["O", "2a", 0, 0.613, 0.4939], ["O", "2a", 0, 0.7242, 0.8604], ["O", "2a", 0, 0.7544, 0.0942], ["O", "2a", 0, 0.7878, 0.6239], ["O", "2a", 0, 0.8003, 0.2857], ["O", "2a", 0, 0.8915, 0.0326], ["O", "2a", 0, 0.9177, 0.5523], ["O", "4b", 0.1546, 0.1971, 0.1355], ["O", "4b", 0.1548, 0.2505, 0.578], ["O", "4b", 0.1555, 0.2572, 0.3317], ["O", "4b", 0.1561, 0.7279, 0.7305], ["O", "4b", 0.1567, 0.4736, 0.5182], ["O", "4b", 0.1572, 0.616, 0.0809], ["O", "4b", 0.157, 0.9625, 0.2691], ["O", "4b", 0.159, 0.4019, 0.92], ["O", "4b", 0.1586, 0.7119, 0.3798], ["O", "4b", 0.1604, 0.1331, 0.8372], ["O", "4b", 0.1613, 0.92, 0.6756], ["O", "4b", 0.162, 0.7701, 0.9706], ["O", "4b", 0.1678, 0.9822, 0.4151], ["O", "4b", 0.1704, 0.0925, 0.5247], ["O", "4b", 0.1696, 0.4099, 0.2693], ["O", "4b", 0.1714, 0.065, 0.0435], ["O", "4b", 0.1712, 0.5716, 0.2944], ["O", "4b", 0.172, 0.4907, 0.6656], ["O", "4b", 0.1996, 0.873, 0.1486], ["O", "4b", 0.2009, 0.7931, 0.5076], ["O", "4b", 0.217, 0.902, 0.8334], ["O", "4b", 0.2223, 0.6094, 0.8992], ["O", "4b", 0.2358, 0.2891, 0.7452], ["O", "4b", 0.2369, 0.3889, 0.0828]]}}, "values": {"volume_Å3_per_atom": 13.05, "density_g_per_cm3": 4.04, "formation_energy_eV_per_atom": -1.726, "band_gap_eV": 2.39, "least_direct_gap_eV": 2.41, "magnetic_order": "none"}, "measured": ["The calculation began from the structure of COD 4330274 (Inorganic Chemistry, 2012, doi:10.1021/ic301334c)."], "notes_on_the_results": {"notes": ["Relaxed Li₂Mo₂O₅(SeO₃)₂: space group Pmn2_1, 204 atoms in the primitive cell, 13.05 Å³ per atom, 4.04 g/cm³", "Neighbours: Li1 and Li4 have 4 O at 1.91 to 1.98 Å [LiO₄ tetrahedron, angles 94 to 114°]. Li2 and Li3 have 5 O at 1.98 to 2.09 Å [LiO₅ square pyramid]. Li5, Li6, Li7 and Li8 have 6 O at 1.97 to 2.46 Å. Mo1, Mo3 and Mo6 have 6 O (2 at 1.71 to 1.74, 2 at 1.95 to 1.97 and 2 at 2.21 to 2.30 Å, the nearest two 102 to 104° apart) [MoO₆ octahedron, uneven bonds, angles 70 to 104°]. Mo2, Mo4 and Mo5 have 6 O (2 at 1.71 to 1.74 and 4 at 1.95 to 2.32 Å, the nearest two 103 to 104° apart) [MoO₆ octahedron, uneven bonds, angles 71 to 104°]. Se1, Se2, Se3, Se4, Se5, Se6, Se7, Se8, Se9, Se10, Se11 and Se12 have 3 O at 1.65 to 1.81 Å [SeO₃ trigonal pyramid]. O1, O5, O9, O13, O14 and O15 have 1 Se at 1.73 to 1.74 Å and 2 Mo at 2.27 to 2.32 Å. O2, O8, O10, O11, O17 and O18 have 2 Mo at 1.95 to 1.97 Å and 1 Li at 1.97 to 2.09 Å. O3, O7, O12 and O16 have 1 Se at 1.65 to 1.66 Å and 2 Li at 2.14 to 2.19 Å. O4 and O6 have 1 Se at 1.65 Å and 2 Li at 2.45 to 2.46 Å. O19, O20, O21, O23, O25 and O27 have 1 Se at 1.79 to 1.81 Å, 1 Mo at 1.95 to 1.98 Å (Se–O–Mo 129 to 134°) and 1 Li at 2.25 to 2.34 Å. O22, O24, O26, O28, O29 and O30 have 1 Se at 1.73 to 1.75 Å, 1 Li at 2.02 to 2.13 Å and 1 Mo at 2.17 to 2.22 Å. O31, O32, O33, O34, O35, O36, O37, O38, O39, O40, O41 and O42 have 1 Mo at 1.71 to 1.74 Å and 1 Li at 1.91 to 2.10 Å. The shortest Mo–Mo distance is 3.35 Å, Li–Mo 3.36 Å and Li–Li 3.75 Å.", "Formation energy: −1.726 eV per atom, from bcc Li (space group Im-3m), bcc Mo (space group Im-3m), trigonal Se (space group P3_121) and O₂ molecules.", "Magnetism: no moments survive from a start with parallel spins.", "Band gap (optB86b-vdW): 2.39 eV, indirect, from Γ to the zone-boundary point k = (0.5, 0.5, 0). The least direct gap is 2.41 eV, at the zone-boundary point k = (0.5, 0.5, 0). Here k is in the reciprocal axes of the conventional cell."]}, "run_times": {"this_calculation": ["The learned potential PET-MAD, first guess at the structure, which DFT may not use (204 atoms): 54 s on 4 vCPUs (Intel Xeon).", "VASP, optB86b-vdW single point, 2 runs (204 atoms): 2.9 h (8 k-points) and 6.1 h (4 k-points, spin-polarised, light settings) on 32 vCPUs (AMD EPYC).", "The learned potential PET-OMat, finite-difference Hessian to precondition DFT's relaxation (204 atoms): 3.0 min on 4 vCPUs (AMD EPYC).", "VASP, optB86b-vdW relaxation (204 atoms, 4 k-points, 5 steps): 6.7 h on 32 vCPUs (AMD EPYC).", "VASP, optB86b-vdW single point with band energies (204 atoms, 4 k-points, bands at 36 k-points): 8.4 h on 32 vCPUs (AMD EPYC).", "Together these used 769 vCPU-hours."]}}